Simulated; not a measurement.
{"formula": "La2AuAs2O", "space_group": "C2/m", "property": "Seebeck coefficient against doping and temperature", "of": {"carriers": "electrons"}, "method": {"name": "Boltzmann equation at a constant relaxation time, on r²SCAN's bands with spin–orbit coupling", "program": "The DFT code and BoltzTraP2 26.3.1", "known_error": "In our tests on six undoped semimetals at 300 K, it had the wrong sign in four, and missed the measured coefficients by 9 to 177 μV/K. In later tests with the DFT code on ScAs and WSi₂, whose bands overlap by over 1 eV, it had the right signs, and missed their small coefficients by up to 7 μV/K. In our tests on 18 doped crystals with gaps under 1 eV in r²SCAN, it missed 76 measured coefficients by 24 μV/K in the median, and nine in ten by under 100."}, "notes": ["BoltzTraP2 interpolated the bands from 650 k-points that symmetry leaves distinct, and misses further points near the edges by about 1 meV.", "Each mass is that of one parabolic band with as many electrons and the same conductivity or Seebeck coefficient. Those are of the electrons alone, and count the undoped crystal's own among them.", "The values without an axis are for grains of all orientations side by side. In so low a symmetry the axes are the conductivity's principal ones, which are found anew at each doping and temperature.", "While one sign of carrier conducts, the coefficient depends on how the relaxation time changes with energy, and not on its length. The second set of values has scattering in proportion to the density of states, which in doped crystals missed measurements by more, nearly always falling short, and sometimes had the wrong sign.", "The highest power factor is sought among the dopings of 10¹⁷ to 10²¹ per cm³ that give the coefficient the carriers' own sign, and leave the Fermi level within 0.5 eV of the gap.", "Doping only moves the Fermi level in the static crystal's bands, which is crude at 10²¹ per cm³. Phonon drag and polarons are left out, and whether the crystal can be so doped or so heated isn't calculated."], "caution": "Some of these results are doubtful; see the notes after them.", "values": {"net_doping_per_cm3": [1e+18, 1e+19, 1e+20, 1e+21], "seebeck_coefficient_microvolt_per_K": {"300 K": [-157, -268, -130, -36], "600 K": [-32, -91, -192, -68], "900 K": [-3, -21, -142, -91]}, "seebeck_coefficient_with_scattering_by_density_of_states_microvolt_per_K": {"300 K": [-48, -176, -57, 0], "600 K": [79, 42, -91, -15], "900 K": [98, 91, 7, -28]}, "seebeck_coefficient_by_axis_microvolt_per_K": {"best conducting": {"300 K": [-258, -264, -116, -28], "600 K": [-122, -166, -182, -53], "900 K": [115, 102, -169, -77]}, "second": {"300 K": [100, -260, -161, -39], "600 K": [122, 67, -191, -74], "900 K": [-77, -93, -50, -96]}, "third": {"300 K": [-255, -308, -156, -52], "600 K": [-218, -242, -232, -93], "900 K": [-222, -228, -240, -116]}}, "conductivity_over_relaxation_time_1e18_per_ohm_m_s": {"300 K": [0.28, 0.87, 7.0, 39], "600 K": [2.1, 2.2, 5.9, 35], "900 K": [5.1, 5.1, 6.5, 31]}, "conductivity_over_relaxation_time_by_axis_1e18_per_ohm_m_s": {"best conducting": {"300 K": [0.51, 1.9, 14, 59], "600 K": [3.0, 3.4, 11, 53], "900 K": [7.1, 6.8, 10, 46]}, "second": {"300 K": [0.23, 0.43, 4.0, 34], "600 K": [2.5, 2.3, 4.2, 30], "900 K": [6.6, 6.8, 6.3, 26]}, "third": {"300 K": [0.084, 0.29, 2.9, 24], "600 K": [0.66, 0.77, 2.8, 23], "900 K": [1.6, 1.7, 3.1, 21]}}, "undoped_seebeck_coefficient_microvolt_per_K": {"300 K": -70, "600 K": -25, "900 K": -1}, "undoped_seebeck_coefficient_with_scattering_by_density_of_states_microvolt_per_K": {"300 K": 23, "600 K": 83, "900 K": 98}, "undoped_seebeck_coefficient_by_axis_microvolt_per_K": {"best conducting": {"300 K": -200, "600 K": -116, "900 K": 116}, "second": {"300 K": 182, "600 K": 127, "900 K": -75}, "third": {"300 K": -201, "600 K": -214, "900 K": -222}}, "undoped_conductivity_over_relaxation_time_1e18_per_ohm_m_s": {"300 K": 0.26, "600 K": 2.1, "900 K": 5.1}, "undoped_conductivity_over_relaxation_time_by_axis_1e18_per_ohm_m_s": {"best conducting": {"300 K": 0.44, "600 K": 3.0, "900 K": 7.1}, "second": {"300 K": 0.26, "600 K": 2.6, "900 K": 6.6}, "third": {"300 K": 0.074, "600 K": 0.65, "900 K": 1.6}}, "undoped_carriers_of_each_sign_per_cm3": {"300 K": 1.7e+18, "600 K": 1.7e+19, "900 K": 4.8e+19}, "fermi_level_above_the_conduction_band_bottom_eV": {"300 K": [-0.06, -0.01, 0.07, 0.25], "600 K": [-0.08, -0.06, 0.03, 0.23], "900 K": [-0.1, -0.09, -0.02, 0.21]}, "conductivity_mass_in_electron_masses": {"300 K": [0.33, 0.34, 0.4, 0.72], "600 K": [0.46, 0.47, 0.5, 0.79], "900 K": [0.61, 0.61, 0.64, 0.91]}, "seebeck_mass_in_electron_masses": {"300 K": [0.9, 0.92, 1.1, 1.2], "600 K": [1.1, 1.1, 1.1, 1.2], "900 K": [1.2, 1.2, 1.2, 1.1]}, "highest_power_factor_over_relaxation_time_1e10_W_per_m_K2_s": {"300 K": 12, "600 K": 27, "900 K": 33}, "doping_at_that_power_factor_per_cm3": {"300 K": 1e+20, "600 K": 3e+20, "900 K": 4e+20}, "seebeck_coefficient_at_that_power_factor_microvolt_per_K": {"300 K": -128, "600 K": -144, "900 K": -138}, "gap_of_these_bands_eV": 0.12}, "structure": {"cell": {"a": 15.634, "b": 4.393, "c": 10.361, "beta": 130.79}, "sites": [["La", "4i", 0.1356, 0, 0.318], ["La", "4i", 0.1772, 0, 0.7362], ["Au", "4i", 0.4135, 0, 0.1278], ["As", "4i", 0.1463, 0, 0.0279], ["As", "4i", 0.4456, 0, 0.5459], ["O", "4i", 0.2769, 0, 0.628]], "relaxed_in": "r²SCAN", "starting_structure": "a calculated one, made by putting other elements into a structure from the Materials Project or the Crystallography Open Database and relaxing it with the learned potential PET-OMat"}, "ground_state": {"method": "r²SCAN", "program": "dft", "energy_above_hull_meV_per_atom": 0, "magnetic_order": "none"}, "notes_on_the_results": {"notes": ["The undoped crystal's own electrons and holes change the coefficient by 10 μV/K or more up to 10¹⁹ per cm³ at 300 K, up to 10²⁰ at 600 K and up to 10²⁰ at 900 K, and the second set's often at heavier doping and lower temperature too. Those values hang on the gap, and on giving electrons and holes the same relaxation time. r²SCAN usually makes a gap too narrow. HSE06 gives these bands a gap of 0.27 eV.", "The bands have a gap of 0.12 eV, against a gap of 0.09 eV without spin–orbit coupling. A narrow gap or an overlap can change much with the method, and these results with it. r²SCAN puts empty f bands too low and filled ones too high, so these results would be unreliable if the narrow f bands of La lay near a band edge, which this calculation doesn't tell.", "Within 0.3 eV of their bottom, the conduction bands have minima at a point near k = (0.62, 0, −0.42) (2 valleys) and at a point near k = (0.99, 0.39, −0.49) (2 valleys, 0.05 eV higher). Here k is in the reciprocal axes of the conventional cell. Valleys with a barrier of under 15 meV between them count as one.", "The undoped values hang on the gap, and the coefficient above all on the assumption that electrons and holes have the same relaxation time. At 300, 600 and 900 K the two sets disagree even in its sign, so the bands alone don't settle it.", "The remaining notes are on the crystal's structure and ground state.", "In r²SCAN, a gap as narrow as this crystal's is often half the real one, or less."]}, "run_times": {"this_property": ["r²SCAN+SOC single point with band energies, 5 runs (12 atoms, 81 k-points): from 42 s (bands at 50 k-points) to 93 s (bands at 171 k-points) on 16 vCPUs, summing to 6.3 min.", "BoltzTraP2, band interpolation and Boltzmann transport (12 atoms, 7 bands, 650 irreducible k-points): 19 s on 4 vCPUs (Intel Xeon).", "BoltzTraP2, band interpolation and search for valleys (12 atoms, 7 bands, 650 irreducible k-points): 15 s on 4 vCPUs (Intel Xeon).", "Together these used 1.7 vCPU-hours."]}}